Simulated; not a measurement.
{"formula": "Fe3Co4Ir", "space_group": "P4/mmm", "property": "optical response and colour of a metal", "method": {"name": "r²SCAN", "program": "dft", "known_error": "In our tests on 21 metals, its reflectance near 633 nm missed the measured one by 4 percentage points in the median, but by 19 to 28 in copper, TiN and AuAl₂, and in an earlier test by 38 in VN."}, "notes": ["The spectrum is that of independent particles, without local fields or spin–orbit coupling. The free electrons' damping isn't calculated, but taken as 0.1 eV. The transitions between bands are smeared by 0.1 eV, and their lifetimes, which would smooth peaks and dips, are left out.", "A reflectance is a flat surface's at normal incidence, and the colour is that of its mirror reflection in daylight. They and ε are means over polarisations. The film is free-standing and has that mean ε, and the sunlight is AM1.5G. The sphere is far smaller than the wavelength, and a value for a range is a mean over photon energy. The dip is the lowest clear local minimum from 390 to 750 nm, and its place is only rough.", "These are the figures of the magnetic order that is given, and can change much with that order. The plasma energy and colour can be far off if the moments are false.", "The lowest plasmon is taken as the first energy at which ε₁ rises through zero with an ε₂ under 2, or under 5 if that zero is sharp. The strongest peak of energy loss can lie far higher. Over 8 eV ε₁ often grazes zero, so the plasmon can be many eV wide, and another zero could have counted. Its energy hasn't been tested against measurement.", "The remaining notes are on the crystal's structure and ground state.", "r²SCAN puts the magnetic metals Cr, Fe and Co too low in energy beside many of their compounds, so one that has been made can seem unstable, most of all where that element is among its competing phases.", "The magnetic orders were compared without spin–orbit coupling, which is strong on Ir, and can change which is lowest.", "r²SCAN can give a metal moments that are too large, or that the real one lacks, and can choose the wrong order."], "structure": {"cell": {"a": 4.011, "c": 5.885}, "sites": [["Fe", "1a", 0, 0, 0], ["Fe", "1b", 0, 0, 0.5], ["Fe", "1c", 0.5, 0.5, 0], ["Co", "4i", 0, 0.5, 0.2388], ["Ir", "1d", 0.5, 0.5, 0.5]], "relaxed_in": "r²SCAN", "starting_structure": "a calculated one from the Alexandria database"}, "values": {"unscreened_plasma_energy_of_free_electrons_eV": 5.93, "polarisation_of_plasmon_and_onset": "none, as they are those of the mean ε", "lowest_plasmon_eV": 15.63, "interband_onset_eV": null, "reflectance_percent": {"450 nm": 52, "550 nm": 55, "633 nm": 58, "650 nm": 59}, "permittivity_at_633_nm": {"ε1": -3.2, "ε2": 23}, "dip_in_reflectance": {"wavelength_nm": 440, "reflectance_percent": 52}, "interband_ε2": {"0.5 eV": 68, "0.75 eV": 34, "1 eV": 34, "1.25 eV": 26, "1.5 eV": 23, "2 eV": 22, "3 eV": 21, "5 eV": 5.6}, "plasmonic_quality_−ε1/ε2_at_633_nm": 0.14, "colour_CIELAB": {"L*": 79, "a*": 2, "b*": 3, "C*": 4}, "sunlight_absorbed_by_an_opaque_piece_percent": 36, "daylight_through_a_10_nm_film_percent": 22, "width_of_hyperbolic_range_eV": 0.0, "absorption_of_a_small_sphere_in_water_um2_per_um3": {"400 to 700 nm": 13, "700 to 1350 nm": 5.1}, "mean_interband_ε2_from_800_to_2500_nm": 33}, "ground_state": {"method": "r²SCAN", "program": "dft", "energy_above_hull_meV_per_atom": 26, "magnetic_order": "ferromagnetic"}, "notes_on_the_results": {"notes": ["The free electrons' plasma energy is 5.93 eV (5.9 across c and 6.0 along c). The mean ε₁ first rises through zero at 2.59 eV, but with an ε₂ of 18 that is too damped to count as a plasmon. The lowest zero that is sharp, or has little loss, is the plasmon at 15.63 eV.", "Up to 8 eV, the mean ε₂ of the transitions between bands has a local peak of 5.0 at 7.7 eV. It is already over 1 at 0.3 eV, the lowest energy that is looked at, so no onset is given. A clear window, in which it stays under 1 just above the plasmon, is looked for only where the plasmon lies under 5 eV.", "The absorption of a small sphere of it in water has no strong, clear peak between 0.5 and 5 eV, but rises to 92 μm² per μm³ by 5 eV. The sphere's plasmon needs ε₁ near −3.5 and a small ε₂.", "From 7.20 eV to 7.51 eV, ε₁ is negative for one polarisation and positive for another. But to count as hyperbolic it has to be larger in size than ε₂ in both, and no such range is 0.05 eV wide. Within that stretch it comes nearest at 7.40 eV, where ε is 0.91 + 3.8i across c and −0.13 + 4.0i along c."]}, "run_times": {"this_property": ["r²SCAN single point with independent-particle optics (8 atoms, 864 k-points, 151 bands, k·p interpolation between the k-points, spin-polarised): 9.9 min on 4 vCPUs (Intel Xeon)."]}}